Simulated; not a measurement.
{"formula": "NbP", "space_group": "I4_1md", "property": "core-level shift in X-ray photoemission", "of": {"line": "Nb 3d", "reference": "niobium, in space group 229"}, "method": {"name": "r²SCAN without spin–orbit coupling, with a core electron lifted to the Fermi level on one atom in a supercell of 36 atoms, and the valence electrons relaxed (ΔSCF). Our own script subtracts the reference crystal's result", "program": "VASP 6.6.1", "known_error": "In our tests on 43 lines of metals it missed the measured shifts by 0.3 eV on average, and Pd's and Pt's in intermetallics were about 0.6 too high."}, "notes": ["A positive shift is a higher binding energy than the reference's. The initial-state part is from the level's depth in the ground state, and the screening part is positive where the hole is screened less well than in the reference. Satellites, vibrations and surfaces are left out.", "The level's depth is from the crystal's own cell, and the screening part from two runs of the supercell with the same settings, with the hole and without. There the hole's atom is a species of its own, and the others may have softer PAW files.", "The reference was calculated at its measured structure."], "caution": "The crystal's structure or ground state is in some doubt; see the notes after the results.", "structure": {"cell": {"a": 3.34, "c": 11.449}, "sites": [["Nb", "4a", 0, 0, 0], ["P", "4a", 0, 0, 0.4171]], "relaxed_in": "r²SCAN", "starting_structure": "a calculated one from the Materials Project"}, "values": {"binding_energy_from_the_fermi_level_eV": 203.25, "binding_energy_shift_eV": 0.95, "initial_state_part_eV": 0.9, "screening_part_eV": 0.06, "counted_from": "the Fermi level", "reference_counted_from": "the Fermi level"}, "ground_state": {"method": "r²SCAN", "program": "our DFT code", "energy_above_hull_meV_per_atom": 0, "magnetic_order": "none"}, "notes_on_the_results": {"notes": ["The remaining notes are on the crystal's structure and ground state.", "The ground state's bands, in r²SCAN, touch or overlap only slightly, and that functional can close a real gap."]}, "run_times": {"this_property": ["VASP, r²SCAN ground state with its core levels, 2 runs: 19 s (1 atom, 23×23×23 k-mesh) and 41 s (4 atoms, 3,200 k-points) on 16 vCPUs (AMD EPYC).", "VASP, r²SCAN ΔSCF core-level binding energy from a ground state and a core-hole run, 2 runs: 7.2 min (27 atoms, 4×4×4 k-mesh) and 11 min (36 atoms, 45 k-points) on 16 vCPUs (AMD EPYC).", "Together these used 5.1 vCPU-hours.", "Its runs, timed or not, include those on its reference."]}}